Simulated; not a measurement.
{"formula": "KBi2CuS4", "space_group": "Cmc2_1", "property": "point defect", "of": {"defect": "Cu vacancy"}, "method": {"name": "HSE06 supercell at one k-point, with the atoms held where r²SCAN left them after a search in PBEsol, and corrected for its size", "program": "VASP 6.6.1, with our DFT code for the band gap and the permittivities, and pydefect 0.10.1 for the correction", "known_error": "This sort of defect wasn't checked systematically, but donors' levels deeper than 0.1 eV were 0.3 eV from measured ones on average, and anion vacancies' 0.5 eV; it binds localised holes less deeply than our study in r²SCAN, by up to 2 eV in the widest gaps."}, "notes": ["Charges from +1 to −1 were calculated, in a supercell of 80 atoms whose images lie 12.2 Å apart. There, at one mean-value k-point, away from Γ, VASP relaxed eight defect structures with PBEsol, and then, with r²SCAN, the best at each charge that the defect held. A relaxation stops, often at its first step in the second functional, once it is predicted to gain under 4 meV more in the first or 8 meV in the second, and that gain is counted. One that runs out of steps may have up to 50 meV left. The size correction (after Kumagai and Oba) uses a static permittivity of 30 to over 200 by axis.", "Only the nearest neighbours are listed, so longer bonds may be left out.", "The remaining notes are on the crystal's structure and ground state.", "The ground state's two gaps alone don't show whether spin–orbit coupling has inverted the bands.", "r²SCAN puts Cu's and Ag's filled d levels too high, so such a compound's gap is typically 0.6 to 1.1 eV too narrow, and can close.", "With spin–orbit coupling a gap in r²SCAN is usually too narrow, unless the bands are inverted, so it needn't be nearer the real one than the gap without."], "caution": "Some of these results are doubtful; see the notes after them.", "values": {"host_band_gap_eV": 1.5, "stable_charges": [1, 0, -1], "further_charges_may_be_stable": true, "transition_levels": [{"charges": "+1/0", "above_valence_band_eV": null, "below_conduction_band_eV": null}, {"charges": "0/-1", "above_valence_band_eV": null, "below_conduction_band_eV": null}]}, "structure": {"cell": {"a": 4.022, "b": 13.821, "c": 14.33}, "sites": [["K", "4a", 0, 0.1112, 0], ["Bi", "4a", 0, 0.3493, 0.2098], ["Bi", "4a", 0, 0.3817, 0.827], ["Cu", "4a", 0, 0.1486, 0.5262], ["S", "4a", 0, 0.0158, 0.78], ["S", "4a", 0, 0.2546, 0.373], ["S", "4a", 0, 0.2671, 0.6431], ["S", "4a", 0, 0.4289, 0.0065]], "relaxed_in": "r²SCAN", "starting_structure": "a measured one from the Crystallography Open Database"}, "ground_state": {"method": "r²SCAN", "program": "our DFT code", "energy_above_hull_meV_per_atom": 1, "magnetic_order": "none"}, "notes_on_the_results": {"notes": ["VASP then ran HSE06 on three of the defect's structures and on the perfect cell, with the atoms held. Those are the states that were stable in r²SCAN or might become so, and the hybrid hasn't tested any other charge. The valence-band top is the perfect cell's highest level, moved by r²SCAN's step from its k-point to the true top, and the gap of 1.5 eV is HSE06's by our DFT code. These values leave out spin–orbit coupling, which narrows the ground state's gap by 0.58 eV.", "A carrier is widely spread in the hybrid. In so small a cell its exchange with itself and the size correction then make its level too deep, so that isn't settled. In our tests such acceptors came out 0.15 to 0.35 eV deeper than measured.", "As the Fermi level rises through the gap, the defect's charge goes from +1 to 0, then −1. (+1/0) isn't settled, and came out 0.04 eV above the valence-band top and 1.46 eV below the conduction-band bottom. (0/−1) isn't settled, and came out 0.08 eV above the valence-band top and 1.42 eV below the conduction-band bottom.", "Counting from the valence-band top, the study from r²SCAN's energies, in the same gap, has (0/−1) at 0.17 eV. That study's energy at a charge of 0 isn't plain r²SCAN's, whose self-interaction tends to spread a carrier. The trapped hole's energy is taken from its orbital, as calculated in the same structure without that carrier.", "At a charge of −1, its 4 nearest S (at first 2.30 to 2.64 Å away) move about 0.1 Å outwards. At a charge of 0, with one unpaired electron and 54% of the atoms' spin on two Cu and one S, its 4 nearest S (at first 2.30 to 2.64 Å away) move about 0.15 Å outwards. At a charge of +1, one S atom nearby moves 1.0 Å towards the site, and then has 1 S at 2.12 Å, while one other S atom moves 0.7 Å towards the site.", "At a charge of 0 a carrier has a wide orbital, which in so small a cell gains up to 0.07 eV too much by exchange with itself, so it may be bound that much less.", "No starting structure put a second hole into the first one's distortion, so a state with two may lie lower than any here, which would deepen its level or add one."]}, "run_times": {"this_property": ["Our DFT code, r²SCAN single point (16 atoms, 24 k-points): 19 s on 4 vCPUs (AMD EPYC).", "Our DFT code, HSE06 single point (16 atoms, 40 k-points): 87 s on 32 vCPUs (AMD EPYC).", "Our DFT code, r²SCAN single point with band energies (16 atoms, 54 k-points, bands at 4 k-points): 24 s on 4 vCPUs (AMD EPYC).", "Our DFT code, r²SCAN DFPT Γ-point phonons, permittivity and Born charges with their ground state (16 atoms, 80 k-points, 363-point k-mesh for the density and further k-points of its own for the field's response): 12 s on one H100 GPU.", "Our DFT code, r²SCAN DFPT Γ-point phonons with their ground state (16 atoms, 240 k-points): 2.5 min on 16 vCPUs (AMD EPYC).", "pydefect, finite-size charge corrections, 15 runs: 2 to 3 s each on 4 vCPUs, summing to 39 s.", "Its runs, timed or not, include those on the perfect crystal, and the semilocal search for the defect's structures."]}}